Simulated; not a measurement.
{"material": "amorphous SiO₂", "defect": "interstitial Pt", "method": "These results are calculated by density functional theory, in the hybrid HSE06 unless a key names another functional. The film is modelled by 6 periodic cells, with no surface, which were chosen from 12 for a low energy, a wide gap and few dangling bonds. First the learned potential PET-MAD-S 1.6 quenched them from the melt at about 80 K/ps, with springs to keep hot anions from pairing. r²SCAN then aged each by keeping whichever of over 100 local disturbances lowered it, and r²SCAN+rVV10 relaxed it to zero stress. Plain r²SCAN then relaxed its atoms once more. Each site is a random hollow of a cell. The film only relaxes about the defect, and isn't melted or annealed with it, so an impurity that was there during growth may be bonded otherwise. The search can move the defect by a bond or more, and to another place at each charge. Our plane-wave PAW DFT code relaxed each charge at fixed volume and spin, first in r²SCAN (500 eV) from distorted starts and from the neighbouring charges' structures, and then in HSE06 (450 eV) from the best of those, at the k-point (¼, ¼, ¼), with Γ too for the band edges. Spin–orbit coupling and zero-point motion are left out. Charged cells have Kumagai and Oba's correction, and vertical levels that of Gake et al., both in our own code, with the film's dielectric constants from perturbation theory in r²SCAN, at Γ in one to three of its cells.", "known_error": "In our tests, mostly on vacancies, H and main-group guests in oxides and nitrides, a site's thermodynamic level in HSE06 moved by 0.05 eV in VASP at the same structures (root mean square), by 0.2 in a cell four times as large, and by 0.2 with 60% more starts, which moved a mean of six sites by 0.1. Most hardly moved, and a few by 1 eV or more. Those starts moved HSE06's vertical levels by 0.4 eV, and formation energies in both HSE06 and r²SCAN by 0.2, apart from two sites in Si₃N₄. Where we compared them, HSE06's gaps of such cells lay from about 1.5 eV under measured ones (SiO₂ and AlN) to about 1 over (Nb₂O₅), so whether a level near an edge is in a real film's gap isn't settled.", "check_against_measurements": "In HSE06, eleven vertical levels in amorphous oxides were 0.9 eV from measured absorption, photoemission and detrapping energies (root mean square), which misses our bar of 0.6, though an absorption also has the attraction that these leave out. The error in a change was 1.2 eV, against 2.1 for predicting none. HSE06's thermodynamic levels in two silicate glasses failed against redox potentials in melts: under 80% of pairs were in order, and changes were worse than predicting none. A melt compensates each charge and these cells don't, and the errors follow the defect's charge, by about 1 eV for each unit.", "warnings": ["Some of these results are doubtful; see the notes after them."], "definitions": "A level is the Fermi level at which two relaxed charges are equal in energy, whatever barrier lies between them. A vertical level keeps the atoms of its first charge, and has no attraction between electron and hole. Each method's edges are its own highest filled and lowest empty levels of the same cell with nothing added. They can be tail states, and they and the film's own traps can lie on the miscoordinated atoms that a fast quench leaves. U is the level at which a charge gains an electron less that at which it loses one. It is given only at sites where every carrier is on or beside the defect, and the spin on the Pt changes in both steps with no bond between anions made or broken, so its mean needn't be the difference of the mean levels. A carrier counts as spread if under about half of it lies in a sphere of 15 atoms' volume. So small a cell can't hold a shallow, hydrogen-like state. A state with no unpaired electron is spin-restricted. Each method has its own state of each charge, which is the lowest that it found, except that one with a spread carrier has to be 0.7 eV lower to count, and one with a carrier trapped elsewhere 0.5 eV. Charges that weren't tried can be lower, as the film itself can trap further carriers. A bond is any contact within 0.45 Å of the covalent radii's sum that no third atom bridges at over 80°. Formation energies have the Fermi level at the method's own valence edge, and exchange atoms with fcc Pt. They leave out what the glass itself gained, where undoing the defect shows a gain. If the Pt held all the change, its formal valence would be the charge. An atom's spin or share is that in its Voronoi cell.", "charges_tried": ["+2", "+1", "0", "−1"], "charges_left_out_as_too_large_for_the_cell": ["+4", "+3"], "site": "1 of 6", "place_angstrom": [6.5, 11.41, 7.99], "the_host_cells_atoms_by_number_of_bonds_in_r2scan": {"O": {"2": 72}, "Si": {"4": 36}}, "structure_before_relaxing_made_from_the_r2scan_host": {"lattice_angstrom": [[11.376, -0.183, 0.083], [-0.183, 11.779, 0.377], [0.083, 0.377, 11.96]], "positions_angstrom": {"O1": [1.97, 9.82, 11.91], "O2": [2.3, 9.64, 4.19], "O3": [10.48, 2.21, 10.49], "O4": [1.3, 4.61, 3.98], "O5": [5.87, 3.27, 6.01], "O6": [4.55, 8.43, 3.78], "O7": [4.61, 11.02, 4.01], "O8": [11.03, 9.3, 10.87], "O9": [1.16, 7.24, 3.78], "O10": [1.61, 10.75, 9.49], "O11": [3.93, 6.27, 11.7], "O12": [4.97, 10.13, 6.44], "O13": [10.45, 5.49, 7.13], "O14": [9.49, 6.19, 12.12], "O15": [6.29, 6.56, 4.25], "O16": [8.74, 8.62, 4.32], "O17": [3.85, 6.69, 9.14], "O18": [0.23, 9.35, 2.57], "O19": [5.28, 1.68, 1.22], "O20": [6.49, 10.69, 10.13], "O21": [9.2, 9.83, 6.56], "O22": [8.81, 4.47, 2.39], "O23": [4.32, 10.02, 8.95], "O24": [0.41, 2.1, 4.07], "O25": [6.4, 5.69, 6.76], "O26": [2.71, 11.08, 7.15], "O27": [5.01, 6.68, 1.91], "O28": [6.47, 3.86, 8.61], "O29": [10.86, 10.85, 0.69], "O30": [0.01, 9.15, 5.22], "O31": [6.12, 5.9, 10.27], "O32": [1.33, 6.48, 8.06], "O33": [1.57, 1.25, 7.79], "O34": [4.58, 4.18, 1.63], "O35": [8.68, 10.7, 11.4], "O36": [2.53, 0.57, 12.23], "O37": [7.26, 2.81, 3.79], "O38": [0.4, 1.68, 1.44], "O39": [8.39, 0.94, 9.36], "O40": [8.34, 3.88, 6.79], "O41": [9.13, 7.06, 2.36], "O42": [0.98, 3.34, 6.29], "O43": [11.14, 4.56, 11.08], "O44": [3.51, 9.99, 1.9], "O45": [5.22, 8.38, 10.73], "O46": [10.27, 3.97, 5.01], "O47": [10.62, 11.44, 3.35], "O48": [2.98, 8.46, 7.41], "O49": [6.85, 8.41, 2.46], "O50": [8.49, 4.7, 10.19], "O51": [8.59, 6.02, 5.35], "O52": [1.84, 8.19, 9.87], "O53": [10.85, 8.11, 7.69], "O54": [10.34, 6.46, 9.56], "O55": [6.0, 0.86, 5.24], "O56": [10.48, 1.89, 7.87], "O57": [2.49, 5.82, 1.98], "O58": [6.36, 3.37, 11.1], "O59": [7.77, 2.43, 1.17], "O60": [2.82, 2.29, 1.79], "O61": [9.56, 1.97, 2.91], "O62": [0.11, 10.85, 7.28], "O63": [9.08, 9.69, 2.03], "O64": [10.58, 11.65, 9.97], "O65": [0.95, 3.55, 8.92], "O66": [7.04, 0.82, 11.59], "O67": [11.23, 5.51, 2.11], "O68": [4.67, 2.54, 3.69], "O69": [4.29, 10.86, 11.42], "O70": [7.08, 10.49, 5.05], "O71": [1.66, 2.88, 11.32], "O72": [7.17, 8.11, 6.27], "Si73": [8.43, 8.43, 2.76], "Si74": [10.99, 1.27, 2.9], "Si75": [2.52, 7.44, 8.6], "Si76": [9.83, 5.47, 10.72], "Si77": [10.29, 10.69, 11.25], "Si78": [1.83, 1.63, 0.7], "Si79": [5.08, 9.95, 10.34], "Si80": [6.75, 4.14, 7.05], "Si81": [5.96, 2.37, 4.67], "Si82": [9.43, 4.84, 6.08], "Si83": [3.73, 9.78, 3.46], "Si84": [5.6, 11.08, 5.29], "Si85": [8.33, 2.94, 2.59], "Si86": [7.11, 6.62, 5.65], "Si87": [11.09, 6.58, 8.14], "Si88": [2.96, 10.51, 0.49], "Si89": [1.41, 11.43, 8.04], "Si90": [4.35, 2.66, 2.11], "Si91": [10.75, 9.39, 6.72], "Si92": [0.4, 3.38, 10.44], "Si93": [3.75, 9.9, 7.46], "Si94": [4.8, 6.82, 10.46], "Si95": [0.4, 3.55, 4.8], "Si96": [1.25, 9.54, 10.5], "Si97": [0.92, 8.83, 3.95], "Si98": [9.98, 1.26, 9.28], "Si99": [6.57, 1.88, 0.26], "Si100": [9.66, 5.68, 1.75], "Si101": [1.19, 5.85, 2.94], "Si102": [0.66, 2.57, 7.66], "Si103": [8.03, 9.31, 5.59], "Si104": [5.67, 7.51, 3.1], "Si105": [7.53, 11.69, 10.82], "Si106": [10.56, 10.31, 2.19], "Si107": [3.94, 5.63, 1.33], "Si108": [6.88, 4.48, 10.05], "Pt109": [6.5, 11.41, 7.99]}}, "gap_in_hse06_ev": 7.56, "gap_in_r2scan_ev": 6.42, "levels": [{"charges": "+2/+1", "above_valence_edge_in_hse06_ev": 1.06, "below_conduction_edge_in_hse06_ev": 6.5, "above_valence_edge_in_r2scan_ev": 0.24}, {"charges": "+1/0", "above_valence_edge_in_hse06_ev": 2.85, "below_conduction_edge_in_hse06_ev": 4.71, "above_valence_edge_in_r2scan_ev": 1.81}, {"charges": "0/−1", "above_valence_edge_in_hse06_ev": 6.05, "below_conduction_edge_in_hse06_ev": 1.52, "above_valence_edge_in_r2scan_ev": 5.02}], "vertical_levels": [{"from_charge": "+2", "to_charge": "+1", "above_valence_edge_in_hse06_ev": 2.66, "below_conduction_edge_in_hse06_ev": 4.91}, {"from_charge": "+1", "to_charge": "+2", "above_valence_edge_in_hse06_ev": -0.61, "below_conduction_edge_in_hse06_ev": 8.17, "notes_on_hse06": ["Here it lies within the valence band."]}, {"from_charge": "+1", "to_charge": "0", "above_valence_edge_in_hse06_ev": 4.94, "below_conduction_edge_in_hse06_ev": 2.63}, {"from_charge": "0", "to_charge": "+1", "above_valence_edge_in_hse06_ev": 1.14, "below_conduction_edge_in_hse06_ev": 6.42}, {"from_charge": "0", "to_charge": "−1", "above_valence_edge_in_hse06_ev": 8.01, "below_conduction_edge_in_hse06_ev": -0.45, "notes_on_hse06": ["Here it lies within the conduction band."]}, {"from_charge": "−1", "to_charge": "0", "above_valence_edge_in_hse06_ev": 4.29, "below_conduction_edge_in_hse06_ev": 3.27}], "u_by_charge_in_hse06_ev": {"+1": 1.79, "0": 3.19}, "states_in_hse06": [{"charge": "+2", "unpaired_electrons": 0, "carriers": "on or beside the defect", "lowest_of_the_charges_tried_at_fermi_levels": "below 1.06 eV", "formation_energy_in_r2scan_ev": 1.68, "correction_included_in_hse06_ev": 2.15, "bonds_of_the_added_Pt": "O at 2.05, O at 2.05, O at 2.22, O at 2.33 Å", "other_minima": [{"uncorrected_energy_over_this_in_hse06_ev": 0.58, "unpaired_electrons": 2}], "unpaired_electrons_tried_in_either_method": [0, 2], "starts": {"HSE06": 2, "r²SCAN": 18}, "largest_force_ev_per_angstrom": 0.016, "relaxed_positions_of_atoms_that_moved_over_0.15_angstrom": {"O1": [2.17, 10.01, 11.81], "O2": [2.26, 9.45, 4.22], "O3": [10.22, 2.19, 10.36], "O5": [6.08, 3.28, 5.96], "O6": [4.75, 8.69, 3.89], "O7": [4.38, 11.09, 4.46], "O8": [11.12, 9.38, 10.97], "O9": [1.05, 7.2, 3.5], "O10": [1.48, 10.77, 9.34], "O11": [4.12, 6.24, 11.8], "O12": [5.24, 10.52, 6.98], "O13": [10.5, 5.65, 7.06], "O18": [0.19, 9.54, 2.57], "O20": [6.46, 10.76, 9.84], "O22": [8.62, 4.47, 2.24], "O23": [4.1, 10.24, 9.22], "O24": [0.33, 2.01, 4.3], "O27": [4.65, 6.81, 2.15], "O29": [10.69, 10.98, 0.7], "O30": [-0.07, 8.98, 5.15], "O32": [1.38, 6.62, 8.01], "O33": [1.6, 1.24, 7.6], "O34": [4.74, 4.25, 1.85], "O36": [2.87, 0.71, 12.08], "O37": [7.59, 2.55, 3.82], "O38": [0.86, 1.12, 1.85], "O39": [8.27, 0.78, 9.0], "O40": [8.42, 3.98, 6.94], "O44": [3.51, 10.23, 2.08], "O45": [5.32, 8.35, 10.62], "O47": [10.21, 11.5, 3.39], "O48": [3.27, 8.47, 7.53], "O49": [6.83, 8.2, 2.34], "O50": [8.54, 4.77, 10.02], "O55": [6.3, 0.83, 5.54], "O57": [2.38, 5.57, 1.85], "O58": [6.54, 3.45, 11.16], "O59": [7.92, 2.15, 1.2], "O60": [2.98, 2.42, 1.72], "O61": [10.0, 2.29, 2.6], "O62": [0.12, 10.89, 7.03], "O65": [0.92, 3.34, 9.02], "O66": [7.05, 0.86, 11.39], "O67": [11.14, 5.3, 2.01], "O68": [4.97, 2.34, 3.68], "O69": [4.65, 10.74, 11.72], "O70": [6.98, 10.39, 5.01], "O71": [1.31, 2.73, 11.55], "Si74": [11.09, 1.2, 3.02], "Si78": [1.97, 1.57, 0.79], "Si81": [6.24, 2.33, 4.69], "Si83": [3.69, 9.85, 3.62], "Si85": [8.52, 2.89, 2.51], "Si88": [3.16, 10.61, 0.56], "Si89": [1.37, 11.43, 7.88], "Si90": [4.51, 2.68, 2.13], "Si92": [0.22, 3.26, 10.49], "Si93": [3.77, 9.99, 7.68], "Si98": [9.92, 1.22, 9.1], "Si101": [1.09, 5.72, 2.81], "Si106": [10.41, 10.39, 2.21], "Pt109": [6.54, 11.71, 8.03]}}, {"charge": "+1", "unpaired_electrons": 1, "carriers": "on or beside the defect", "lowest_of_the_charges_tried_at_fermi_levels": "above 1.06 eV and below 2.85 eV", "formation_energy_in_r2scan_ev": 1.93, "correction_included_in_hse06_ev": 0.68, "bonds_of_the_added_Pt": "O at 2.19, O at 2.23 Å", "atoms_with_most_spin": [{"atom": "Pt109", "spin": 0.85}], "unpaired_electrons_tried_in_either_method": [1, 3], "starts": {"HSE06": 2, "r²SCAN": 17}, "largest_force_ev_per_angstrom": 0.028, "relaxed_positions_of_atoms_that_moved_over_0.15_angstrom": {"O6": [4.61, 8.57, 3.86], "O7": [4.49, 11.09, 4.15], "O9": [1.13, 7.23, 3.61], "O11": [4.07, 6.3, 11.75], "O20": [6.42, 10.91, 9.86], "O22": [8.65, 4.49, 2.38], "O27": [4.79, 6.71, 2.09], "O35": [8.59, 10.66, 11.28], "O36": [2.65, 0.64, 12.16], "O37": [7.34, 2.65, 3.85], "O38": [0.49, 1.55, 1.48], "O45": [5.36, 8.41, 10.66], "O55": [6.06, 0.79, 5.44], "O57": [2.37, 5.68, 1.85], "O61": [9.68, 2.11, 2.85], "O67": [11.13, 5.39, 2.11], "O68": [4.76, 2.42, 3.73], "Pt109": [6.27, 11.88, 7.9]}}, {"charge": "0", "unpaired_electrons": 0, "carriers": "on or beside the defect", "lowest_of_the_charges_tried_at_fermi_levels": "above 2.85 eV and below 6.05 eV", "formation_energy_in_r2scan_ev": 3.74, "bonds_of_the_added_Pt": "O at 1.95, O at 2.17, Si at 2.21 Å", "unpaired_electrons_tried_in_either_method": [0, 2], "starts": {"HSE06": 1, "r²SCAN": 18}, "largest_force_ev_per_angstrom": 0.01, "relaxed_positions_of_atoms_that_moved_over_0.15_angstrom": {"O1": [1.75, 9.74, 12.12], "O3": [10.44, 2.16, 10.28], "O10": [1.53, 10.71, 9.67], "O11": [3.9, 5.95, 11.82], "O12": [5.1, 10.14, 6.52], "O17": [3.58, 6.32, 9.27], "O20": [6.24, 10.01, 11.61], "O21": [9.31, 9.99, 6.47], "O23": [5.15, 10.2, 9.08], "O26": [3.02, 11.1, 7.61], "O32": [1.3, 6.73, 7.97], "O33": [1.69, 1.22, 7.9], "O34": [4.62, 4.16, 1.92], "O36": [2.38, 0.55, 12.29], "O39": [8.31, 1.26, 8.84], "O42": [1.17, 3.26, 6.25], "O45": [4.72, 8.16, 10.68], "O48": [3.37, 8.54, 7.92], "O52": [1.79, 8.13, 10.05], "O53": [10.7, 8.18, 7.7], "O56": [10.62, 1.81, 7.69], "O62": [0.39, 10.78, 7.27], "O64": [10.36, 11.59, 9.83], "O66": [7.16, 0.78, 11.78], "O68": [4.63, 2.34, 3.74], "O69": [3.85, 10.76, 11.22], "O72": [7.33, 8.12, 6.3], "Si75": [2.51, 7.43, 8.77], "Si79": [4.97, 9.73, 10.68], "Si88": [2.77, 10.49, 0.52], "Si89": [1.55, 11.4, 8.21], "Si93": [4.13, 9.96, 7.77], "Si94": [4.6, 6.54, 10.51], "Si96": [1.15, 9.47, 10.65], "Si98": [9.88, 1.25, 9.03], "Si105": [7.19, 11.27, 11.21], "Si107": [3.97, 5.55, 1.45], "Pt109": [6.71, 11.7, 9.1]}}, {"charge": "−1", "unpaired_electrons": 1, "carriers": "on or beside the defect", "lowest_of_the_charges_tried_at_fermi_levels": "above 6.05 eV", "formation_energy_in_r2scan_ev": 8.76, "correction_included_in_hse06_ev": 0.15, "bonds_of_the_added_Pt": "O at 2.14, Si at 2.18 Å", "atoms_with_most_spin": [{"atom": "Pt109", "spin": 0.73}, {"atom": "O39", "spin": 0.13, "from_the_added_atom_angstrom": 2.1, "bonds": "Si at 1.57, Pt at 2.14 Å"}], "unpaired_electrons_tried_in_either_method": [1], "starts": {"HSE06": 2, "r²SCAN": 23}, "largest_force_ev_per_angstrom": 0.01, "relaxed_positions_of_atoms_that_moved_over_0.15_angstrom": {"O1": [1.73, 9.88, 11.98], "O3": [11.02, 2.19, 10.55], "O5": [5.94, 3.12, 6.06], "O6": [4.51, 8.48, 3.42], "O8": [10.88, 9.4, 10.79], "O11": [3.85, 5.82, 11.8], "O12": [4.98, 9.96, 6.4], "O13": [10.31, 5.68, 7.09], "O17": [3.56, 6.41, 9.27], "O20": [6.34, 10.01, 11.08], "O21": [9.23, 9.92, 6.43], "O23": [4.67, 9.84, 8.96], "O26": [2.84, 10.96, 7.31], "O27": [5.07, 6.55, 1.82], "O31": [5.98, 5.83, 10.28], "O32": [1.17, 6.55, 8.08], "O33": [1.79, 1.25, 7.75], "O34": [4.47, 4.11, 2.0], "O36": [2.37, 0.72, 12.02], "O38": [0.39, 1.84, 1.41], "O39": [8.59, 1.96, 9.48], "O42": [1.22, 3.36, 6.28], "O43": [11.22, 4.69, 10.73], "O44": [3.38, 10.32, 1.84], "O45": [4.64, 8.12, 10.92], "O46": [10.37, 3.95, 5.13], "O48": [3.05, 8.37, 7.58], "O49": [6.92, 8.32, 2.35], "O51": [8.51, 5.86, 5.2], "O53": [10.83, 8.26, 7.67], "O54": [10.16, 6.64, 9.51], "O55": [6.14, 0.71, 5.29], "O56": [10.77, 2.1, 7.94], "O60": [2.84, 2.09, 1.92], "O62": [0.21, 10.94, 7.19], "O64": [10.38, 11.77, 9.9], "O65": [1.42, 3.58, 8.93], "O66": [6.91, 0.71, 11.66], "O68": [4.68, 2.29, 3.81], "O69": [3.95, 10.8, 11.24], "O70": [7.05, 10.3, 4.96], "O71": [1.87, 3.28, 11.51], "O72": [7.31, 8.0, 6.31], "Si75": [2.4, 7.39, 8.71], "Si77": [10.16, 10.82, 11.18], "Si79": [4.89, 9.68, 10.55], "Si81": [6.02, 2.22, 4.72], "Si87": [10.96, 6.73, 8.12], "Si88": [2.75, 10.63, 0.41], "Si90": [4.35, 2.53, 2.25], "Si92": [0.72, 3.55, 10.4], "Si93": [3.89, 9.77, 7.57], "Si94": [4.56, 6.55, 10.55], "Si96": [1.11, 9.58, 10.52], "Si98": [10.1, 1.56, 9.34], "Si102": [0.96, 2.63, 7.69], "Si105": [7.2, 11.38, 10.89], "Si107": [3.92, 5.5, 1.44], "Pt109": [7.18, 12.27, 8.9]}}], "notes_on_the_results": {"warnings": ["HSE06 often shares a hole between two O in silica, as at five of our six sites of Al there, where spin resonance finds it on one."]}}